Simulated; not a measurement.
{"formula": "C12H14AgF6N6P", "space_group": "C2/c", "property": "band gap", "method": {"name": "HSE06, without phonons or spin–orbit coupling, but for the values that name the coupling", "program": "dft", "known_error": "In our tests on 80 compounds of Cu or Ag, HSE06 missed the measured gap by 0.35 eV on average, and was usually too narrow."}, "notes": ["Coordinates of k are in the reciprocal axes of the conventional cell."], "structure": {"cell": {"a": 15.405, "b": 6.418, "c": 15.743, "beta": 106.89}, "sites": [["Ag", "4c", 0.25, 0.25, 0], ["C", "8f", 0.0322, 0.0575, 0.4277], ["C", "8f", 0.0562, 0.1459, 0.0621], ["C", "8f", 0.1524, 0.1563, 0.5619], ["C", "8f", 0.1632, 0.3513, 0.5248], ["C", "8f", 0.2227, 0.0644, 0.3485], ["C", "8f", 0.2363, 0.2546, 0.3125], ["P", "4e", 0, 0.5687, 0.25], ["N", "8f", 0.0949, 0.0073, 0.5143], ["N", "8f", 0.2028, 0.1074, 0.6444], ["N", "8f", 0.2256, 0.4856, 0.5696], ["H", "8f", 0.0174, 0.0873, 0.8901], ["H", "8f", 0.0438, 0.2899, 0.0232], ["H", "8f", 0.063, 0.1622, 0.3906], ["H", "8f", 0.1041, 0.1779, 0.1264], ["H", "8f", 0.1227, 0.3998, 0.4596], ["H", "8f", 0.1722, 0.0467, 0.8131], ["H", "8f", 0.1955, 0.2975, 0.2463], ["F", "4e", 0, 0.317, 0.25], ["F", "4e", 0, 0.8202, 0.25], ["F", "8f", 0.0559, 0.4323, 0.6774], ["F", "8f", 0.0947, 0.4298, 0.8298]], "relaxed_in": "r²SCAN+rVV10", "starting_structure": "a measured one from the Crystallography Open Database"}, "values": {"band_gap_eV": 3.05, "gap_type": "indirect", "valence_top_at": "Γ", "conduction_bottom_at": "zone-boundary point k = (0.5, 0.5, −0.5)", "least_direct_gap_eV": 3.11, "least_direct_gap_at": "zone-boundary point k = (0.5, 0.5, −0.5)", "band_gap_with_spin_orbit_eV": 3.05}, "ground_state": {"method": "r²SCAN+rVV10", "program": "dft", "energy_above_hull_meV_per_atom": 222, "band_gap_eV": 2.16, "magnetic_order": "none"}, "notes_on_the_results": {"notes": ["Spin–orbit coupling doesn't change the gap in r²SCAN on this structure, and so is taken not to change HSE06's.", "The remaining notes are on the crystal's structure and ground state.", "Its volume ends 5% smaller than in the measured structure from which it began. The calculation leaves out thermal and zero-point expansion."]}, "run_times": {"this_property": ["HSE06 single point with band energies (80 atoms, 15 k-points, bands at 5 k-points): 43 s on 32 vCPUs (AMD EPYC).", "r²SCAN single point, 2 runs (80 atoms): 10 s (15 k-points) and 18 s (48 k-points) on 16 vCPUs (AMD EPYC).", "r²SCAN single point with band energies, 2 runs (80 atoms, 15 k-points): 17 s (bands at 21 k-points) and 29 s (bands at 53 k-points) on 16 vCPUs (AMD EPYC).", "r²SCAN+SOC single point with band energies (80 atoms, 15 k-points, with a search for the band edges over many further k-points): 47 s on 16 vCPUs (AMD EPYC).", "Together these used 55 vCPU-minutes.", "Of these, the runs added for a study of the band edges with spin–orbit coupling (methods run: r²SCAN, r²SCAN+SOC) used 32 vCPU-minutes.", "A calculation may also rest on runs that weren't added for it."]}}